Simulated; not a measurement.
{"material": "amorphous Nb₃₅Ta₂₄Ti₁₆Te₂₅ oxide", "family": "optical oxide films and glasses", "design": {"base": "Nb", "second": "Te", "second_percent": 25, "third": "Ti", "third_percent": 16, "fourth": "Ta", "fourth_percent": 24}, "nominal_atomic_percent": {"Nb": 10.62, "O": 69.65, "Ta": 7.28, "Te": 7.59, "Ti": 4.86}, "method": "One cell of this glass, which learned potentials quenched from the melt and DFT then relaxed. One cell's values scatter about the glass's. Springs kept the hot anions from pairing. So fast a quench leaves more disorder than a real glass has, and the composition may really crystallise or unmix. VASP then calculated the cells in r²SCAN+rVV10 at one k-point, without spin. A cell counts as relaxed if no force is over 0.15 eV/Å. A learned potential proposes how the ions follow a strain or a field, and directions in which it slides are pinned. That can leave one cell's modulus a fifth too high. The moduli are Voigt's averages, an upper bound. Neighbours are counted within 1.32 times the cation's usual distance to its three nearest anions, and their means are over the cations. The mean bond length averages each kind of bond's median. The formation energy is from the elements' crystals and molecules, whose runs had their own cutoff and k-meshes, with no correction. The electrons' responses are plain r²SCAN's. The spectrum is of independent electrons on a finer mesh, with the empty bands raised by HSE06's shift. Tauc's line is fitted where α is 30,000 to 200,000 per cm, and no gap is given where it ends well below the cells' lowest transitions. The index is at 633 nm, from ε∞ in a finite field, with that spectrum's dispersion.", "check_against_measurements": {"summary": "Against measurements on dense films and bulk glasses of oxides and oxynitrides, this method's mean error, and its root-mean-square error in a change, were: density 1% low and 5% (45 cases); Young's modulus 18% low and 21% (29 cases); index 1% high and 3% (34 cases); dielectric constant κ 3% low and 37% (76 cases); Tauc gap 13% low and 23% (31 cases, and 1 with no value). Over amorphous materials of all sorts, they were 1% high and 2% for 50 bond lengths, and 1% high and 13% for 53 coordination numbers. No formation energy or thermal conductivity was compared.", "properties": {"density": {"bar": "met", "least_change_taken_as_resolved": "12%"}, "Young's modulus": {"bar": "missed, with an error in a change of 21% (23% among films), against a bar of 11% and 64% for predicting no change", "least_change_taken_as_resolved": "26%"}, "refractive index": {"bar": "missed, with an error in a change of 4.1% among films, against a bar of 3.5% and 19% for predicting no change", "least_change_taken_as_resolved": "7%"}, "dielectric constant κ": {"bar": "missed, with an error in a change of 37% (45% among films), against a bar of 15% and 90% for predicting no change", "least_change_taken_as_resolved": "57%"}, "Tauc gap": {"bar": "missed, with an error in a change of 23%, against a bar of 9% and 39% for predicting no change", "least_change_taken_as_resolved": "26%"}, "mean bond length": {"bar": "missed, with an error in a change of 2.7% among films, against a bar of 2% and 22% for predicting no change", "least_change_taken_as_resolved": "4%"}, "mean coordination number": {"bar": "missed, with an error in a change of 13% (15% among films), against a bar of 10% and 69% for predicting no change", "least_change_taken_as_resolved": "17%"}}}, "atoms_in_the_cell": {"Nb": 11, "O": 71, "Ta": 7, "Te": 8, "Ti": 5}, "density_g_per_cm3": 5.261, "youngs_modulus_gpa": 71.351, "mean_coordination": 5.194, "mean_bond_length_angstrom": 1.944, "formation_energy_ev_per_atom": -2.545, "static_dielectric_constant": 20.869, "refractive_index": 2.164, "tauc_gap_ev": 3.722, "bulk_modulus_gpa": 47.808, "shear_modulus_gpa": 28.512, "electronic_dielectric_constant": 4.435, "hse06_gap_between_levels_at_gamma_ev": 3.714, "failures": [], "structure_from_the_learned_potential": {"cubic_cell_side_angstrom": 11.401, "positions_angstrom": {"Nb": [[8.966, 10.594, 0.262], [0.298, 2.656, 11.205], [9.407, 11.227, 6.667], [5.179, 8.403, 8.25], [1.565, 3.977, 2.384], [4.084, 0.955, 9.374], [5.785, 0.645, 1.26], [7.648, 4.945, 3.754], [2.306, 7.308, 9.644], [3.231, 4.357, 8.856], [0.739, 1.987, 8.027]], "O": [[3.916, 2.919, 9.855], [1.112, 10.163, 0.598], [1.678, 2.465, 1.216], [8.49, 10.001, 5.593], [1.533, 10.12, 7.485], [5.978, 6.847, 7.707], [4.699, 9.416, 3.732], [10.828, 5.806, 7.118], [5.363, 7.55, 1.565], [0.56, 7.796, 5.738], [3.657, 5.829, 9.982], [9.157, 1.621, 6.131], [0.692, 8.207, 9.189], [5.9, 1.026, 10.698], [6.191, 5.019, 2.368], [5.045, 10.336, 0.961], [7.73, 11.262, 7.935], [5.913, 8.581, 9.976], [1.085, 1.731, 6.222], [3.183, 8.753, 10.609], [10.219, 8.84, 3.795], [9.981, 9.691, 10.437], [5.21, 0.766, 3.317], [0.016, 3.114, 3.283], [3.243, 0.23, 10.898], [1.235, 3.474, 9.462], [2.161, 9.971, 4.704], [6.754, 0.623, 5.551], [1.543, 5.731, 8.676], [5.645, 1.396, 8.152], [7.131, 2.926, 3.713], [10.779, 0.657, 7.979], [9.003, 4.068, 2.406], [7.795, 9.204, 0.718], [8.467, 6.554, 3.361], [2.08, 4.174, 4.31], [8.178, 2.558, 8.664], [0.875, 5.908, 2.751], [10.263, 2.083, 0.99], [2.319, 3.615, 7.215], [4.437, 2.874, 5.301], [9.117, 7.412, 5.792], [9.736, 5.959, 0.703], [7.526, 0.405, 1.525], [10.915, 10.987, 5.414], [4.713, 4.554, 7.742], [9.021, 4.385, 5.199], [10.954, 8.244, 1.43], [7.928, 4.979, 7.722], [6.854, 3.205, 6.308], [10.355, 9.613, 7.611], [10.136, 10.877, 1.782], [6.493, 5.567, 5.139], [8.541, 0.557, 10.515], [9.879, 6.073, 9.44], [0.462, 1.23, 10.124], [4.23, 0.021, 5.875], [5.171, 2.55, 1.418], [2.899, 11.053, 2.257], [0.6, 4.532, 0.758], [10.379, 3.84, 10.306], [7.389, 6.572, 11.062], [2.546, 1.371, 4.172], [2.778, 8.445, 1.906], [2.546, 1.164, 8.395], [3.4, 4.63, 1.928], [5.964, 9.31, 6.76], [3.405, 7.881, 8.095], [1.459, 6.815, 11.333], [10.687, 3.375, 7.69], [4.647, 10.576, 8.573]], "Ta": [[3.049, 10.077, 0.574], [3.583, 11.212, 3.992], [5.752, 11.192, 6.934], [0.125, 6.438, 1.132], [0.773, 9.683, 5.89], [2.572, 2.828, 5.454], [8.674, 3.37, 6.867]], "Te": [[5.042, 4.363, 1.031], [0.198, 9.779, 2.287], [8.454, 8.497, 4.319], [8.79, 5.152, 10.678], [0.126, 10.041, 9.074], [4.137, 7.793, 3.007], [9.736, 2.406, 2.796], [10.71, 6.367, 5.382]], "Ti": [[11.23, 4.904, 8.727], [6.028, 2.076, 4.753], [6.302, 5.124, 6.945], [7.321, 1.156, 9.24], [6.526, 8.025, 0.176]]}}, "structure_relaxed_by_dft": {"cubic_cell_side_angstrom": 11.392, "positions_angstrom": {"Nb": [[8.971, 10.728, 0.087], [0.353, 2.773, 11.301], [9.48, 0.085, 6.592], [5.057, 8.423, 8.265], [1.73, 4.123, 2.469], [4.178, 0.919, 9.477], [5.664, 0.447, 1.19], [7.573, 5.002, 3.605], [2.113, 7.324, 9.324], [3.221, 4.322, 8.767], [0.835, 1.984, 8.169]], "O": [[3.974, 2.924, 9.786], [1.168, 10.364, 0.404], [1.811, 2.649, 1.179], [8.387, 10.142, 5.661], [1.388, 10.029, 7.242], [5.757, 6.877, 7.595], [4.459, 8.956, 3.879], [10.356, 5.345, 6.999], [5.883, 7.579, 1.927], [0.337, 7.56, 6.114], [3.478, 5.855, 9.82], [9.16, 1.902, 6.19], [0.463, 8.153, 8.986], [5.952, 1.093, 10.601], [6.293, 4.918, 2.061], [5.145, 9.984, 0.742], [7.741, 0.081, 7.901], [5.531, 8.279, 10.05], [1.062, 1.544, 6.338], [2.805, 8.918, 10.265], [10.313, 8.756, 4.247], [9.952, 9.858, 10.204], [4.952, 0.181, 3.004], [0.13, 3.236, 3.412], [3.586, 0.273, 11.191], [1.311, 3.562, 9.569], [1.868, 9.71, 4.593], [6.639, 0.659, 5.467], [1.39, 5.721, 8.395], [5.588, 1.415, 8.101], [7.058, 2.986, 3.707], [10.748, 0.656, 8.01], [9.066, 4.169, 2.372], [7.76, 9.332, 0.342], [8.425, 6.613, 3.405], [2.332, 3.95, 4.318], [8.148, 2.869, 8.661], [1.451, 6.042, 2.772], [10.386, 2.103, 1.148], [2.257, 3.388, 7.251], [4.395, 2.496, 5.541], [8.846, 7.389, 5.915], [9.919, 6.516, 0.78], [7.414, 0.319, 1.423], [10.824, 11.127, 5.313], [4.627, 4.55, 7.582], [8.906, 4.468, 5.106], [0.314, 8.435, 1.96], [7.819, 5.229, 7.629], [6.916, 3.347, 6.434], [10.279, 9.693, 7.456], [10.081, 10.717, 1.599], [6.307, 5.519, 4.973], [8.607, 0.854, 10.464], [9.798, 6.102, 9.469], [0.348, 1.354, 10.17], [4.29, 10.957, 5.85], [5.107, 2.36, 1.523], [2.707, 10.383, 2.295], [0.415, 4.644, 1.103], [10.482, 4.031, 10.482], [7.447, 6.731, 11.044], [2.544, 1.021, 4.219], [3.305, 8.034, 1.342], [2.494, 1.03, 8.645], [3.569, 4.645, 1.8], [6.193, 9.324, 7.015], [3.266, 7.929, 7.904], [1.316, 6.793, 11.114], [10.689, 3.288, 7.954], [4.658, 10.57, 8.62]], "Ta": [[3.149, 9.855, 0.46], [3.565, 10.782, 4.089], [5.86, 11.187, 6.969], [0.38, 6.648, 1.259], [0.431, 9.492, 5.752], [2.538, 2.499, 5.456], [8.877, 3.739, 6.964]], "Te": [[5.104, 4.089, 0.865], [0.513, 10.308, 2.18], [8.454, 8.65, 4.485], [8.888, 5.429, 10.992], [0.129, 10.066, 8.89], [4.252, 7.417, 2.85], [9.839, 2.566, 2.909], [10.427, 6.364, 5.403]], "Ti": [[11.164, 4.909, 8.85], [6.197, 2.362, 5.105], [6.21, 5.238, 6.826], [7.375, 1.388, 9.202], [6.459, 8.132, 0.23]]}}, "run_times": ["melt and quench on the learned potential PET-MAD-S 1.6 (with VASP's single points, to correct its pressure), 6 runs (99 to 102 atoms): 4,351 to 4,945 s each on 4 vCPUs (Intel Xeon).", "r²SCAN+rVV10 relaxation in VASP, 6 runs (99 to 102 atoms): 612 to 1,989 s each on 16 vCPUs (AMD EPYC).", "r²SCAN response to a field in VASP, 4 runs (99 to 102 atoms): 2,238 to 4,232 s each on 16 vCPUs (AMD EPYC).", "r²SCAN+rVV10 force constants in VASP, 4 runs (99 to 102 atoms): 625 to 738 s each on 16 vCPUs (AMD EPYC, Intel Xeon).", "r²SCAN+rVV10 elastic constants in VASP, 6 runs (99 to 102 atoms): 1,153 to 1,522 s each on 16 vCPUs (AMD EPYC).", "HSE06 levels in VASP, 4 runs (99 to 102 atoms): 243 to 388 s each on 16 vCPUs (AMD EPYC).", "r²SCAN optical spectrum in VASP, 4 runs (99 to 102 atoms): 880 to 1,411 s each on 16 vCPUs (AMD EPYC)."]}